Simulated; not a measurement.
{"formula": "Ca3LaRh", "space_group": "C2/m", "property": "electric field gradients and quadrupole couplings", "method": {"name": "r²SCAN", "program": "dft", "known_error": "In our tests on 74 crystals, 83 quadrupole couplings of various elements lay typically 10% from the measured ones, and within 25% four times in five, though small ones can be far off."}, "notes": ["The gradients are for atoms at rest. Vzz is the tensor's principal value of largest size. A coupling is the size of eQVzz/h, for the isotope's tabulated quadrupole moment Q (Stone, IAEA, INDC(NDS)-0833, 2021). A site's number counts its element's sites in the structure's order."], "caution": "Some of these results are doubtful; see the notes after them.", "structure": {"cell": {"a": 12.356, "b": 9.287, "c": 8.549, "beta": 134.08}, "sites": [["Ca", "4i", 0.0489, 0, 0.3551], ["Ca", "8j", 0.2451, 0.1986, 0.1955], ["La", "4i", 0.4596, 0, 0.758], ["Rh", "4i", 0.2759, 0, 0.89]], "relaxed_in": "r²SCAN", "starting_structure": "a calculated one from the Alexandria database"}, "values": {"sites": {"Ca1": {"Vzz_1e21_V_per_m2": -1.72, "asymmetry": 0.24, "isotope": "43Ca", "quadrupole_coupling_size_MHz": 1.7, "highest_NQR_line_MHz": 0.361}, "Ca2": {"Vzz_1e21_V_per_m2": -1.86, "asymmetry": 0.67, "isotope": "43Ca", "quadrupole_coupling_size_MHz": 1.83, "highest_NQR_line_MHz": 0.374}, "La": {"Vzz_1e21_V_per_m2": 14.2, "asymmetry": 0.45, "Vzz_axis": "towards a neighbouring Rh", "isotope": "139La", "quadrupole_coupling_size_MHz": 70.6, "highest_NQR_line_MHz": 14.8}, "Rh": {"Vzz_1e21_V_per_m2": 15.1, "asymmetry": 0.6}}}, "ground_state": {"method": "r²SCAN", "program": "dft", "energy_above_hull_meV_per_atom": 21, "magnetic_order": "none"}, "notes_on_the_results": {"notes": ["At Ca1, Ca2 and Rh, a coarser mesh of k-points may change the gradient by up to a quarter, or by 0.04 × 10²¹ V/m² where it is small."]}, "run_times": {"this_property": ["r²SCAN single point with electric field gradients, 2 runs (10 atoms): 26 s (576 k-points) and 35 s (1,210 k-points) on 16 vCPUs (AMD EPYC)."]}}